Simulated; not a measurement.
{"film": "amorphous In–Ga–Zn oxide (In:Ga:Zn = 1:1:2)", "defect": "an oxygen vacancy", "method": "Plane-wave PAW DFT in VASP 6.6.1, with the potentials In_d, Ga_d_GW, Zn, O and H, at 450 eV, in a periodic amorphous cell of about 72 metal atoms, made self-consistent at the one k-point (¼, ¼, ¼). Each run begins with a rough one in PBEsol, which in a charged cell gives a BRMIX warning, as it starts from neutral atoms. Every run is a single point at a structure that r²SCAN relaxed in our DFT code, in a cell that a learned potential had quenched. A defect's structure is a minimum from a search about one site. It needn't be the lowest there, nor its charge the stable one. The cell has one defect for about 100 O, and a uniform background cancels any charge. Its O are matched to the perfect film's by the least movement, which also names any vacant site, and a distance from the defect is from the nearest of that site and its H. r²SCAN and LAK are meta-GGAs, and HSE06 is a screened hybrid. A shift is a core electron's binding energy, as XPS sees it, less its element's mean in the perfect cell. An initial-state shift has no hole, and is that of the depth of r²SCAN's 1s level, for the metals too. A shift with the hole comes from the cost in total energy of taking an electron from one atom's O 1s, In 3d, Ga 2p or Zn 2p shell and out of the cell, while the valence electrons relax, without spin, and the atoms and the other core electrons are held. That cost less the 1s level's depth is set against its mean over eight O, or two atoms of that metal, drawn at random from the perfect cell, and the difference is added to the initial-state shift. A defect's cell is aligned with the perfect one on the levels of the half of the atoms that lie furthest from the defect. The atoms described are any hydroxyl's O, the nearest metal to any H on metal and, where electrons are trapped, the nearby metal or pair of metals whose spheres gain most s electrons in r²SCAN. Beside an H, those must also match the metals that hold the electrons in our DFT code. If that leaves no O or no metal, the most changed one is added, which is that within 4 Å whose 1s level the defect moves most, up or down. In, Ga and Zn count as bonded to O within 2.65, 2.35 and 2.5 Å, and to H within 2.45, 2.2 and 2.25, and H to O within 1.3.", "film's_making": "The film is modelled by 8 cubic, periodic and stoichiometric cells of 162 atoms, with no surface and no hydrogen of their own. A learned potential cooled each from a melt, at 30 K/ps from 1,900 to 700 K, at no pressure. Most compositions were cooled more slowly, but those like this one then tend to crystallise. r²SCAN relaxed the cells to zero pressure, though a cube keeps a shear stress of about 1 GPa, and aged them: it put a vacancy (neutral, and +2) or a proton at each O, or a hydride beside each metal atom, relaxed, undid that and relaxed again, and kept any form that was over 0.04 eV lower with no O–O or metal–metal bond. A wider search can still find lower ones. A sputtered or ALD film isn't made so, and its structure may differ.", "known_errors": "An initial-state shift can have the wrong sign beside a defect: in our first 450 or so defects, r²SCAN's hole added 0.4 to 1.0 eV at a hydroxyl, and took 0.3 to 1.0 eV from a metal with trapped electrons, 0.2 ± 0.1 from a hydride's metal and 0.1 ± 0.2 from an O beside a vacancy. Beside a charged defect that was alone, with no free carriers, the shifts would be roughly 0.2 eV higher for each positive charge and lower for each negative one, which can be 100% of them, and that isn't added. The few drawn atoms leave the zero of the shifts with a hole unsure by about 0.04 eV, or 8% of a shift of 0.5 eV. In five defects' cells, a cutoff of 600 eV or four k-points moved r²SCAN's shifts by at most 0.01 eV, or 2% of their mean size. Between gases, such shifts were within about 5% of those of PySCF with all electrons, though each metal had only two or three gases. No larger cell was tried, and no second code has repeated a film.", "lab_check": "Against hydroxyls' measured O 1s shifts in eight crystalline hydroxides and oxyhydroxides, r²SCAN's were 14% (0.16 eV) off on average, mostly too small, which passes our bar of 25%. LAK's and HSE06's were 12% off. In amorphous InGaZnO₄, ZnGa₂O₄ and ZnAl₂O₄, seven separations of O 1s from a metal's line, less the same in that metal's own oxide, were 92% (0.23 eV) off in r²SCAN, which misses that bar, though the sources themselves scatter by 0.1 to 0.3 eV. The shifts of metal–metal bonds in GaSe and InSe had the right sign and were 33% too small, but are too few for a test. No shift at a vacancy or a hydride was checked.", "series": "XPS shifts: oxygen vacancies in amorphous In–Ga–Zn oxide (In:Ga:Zn = 1:1:2)", "cell": {"name": "cell 7, site 108", "atoms_with_no_defect": "In18 Ga18 Zn36 O90", "side_Å": 12.91, "film's_density_g/cm³": 5.67}, "charge": "+2", "metals_about_the_vacant_site_in_the_perfect_film": "GaZn2", "atoms_within_4_Å_of_the_defect_or_described_below,_by_their_numbers_in_this_cell,_xyz_in_Å": "the vacant site: 0.00 0.00 0.00; Zn 52: -0.04 2.37 -0.21; Zn 58: -1.64 0.77 1.79; O 120: -1.30 2.10 -1.55; O 85: -0.64 2.44 1.56; O 153: -0.95 -2.55 -1.16; O 101: 1.40 -1.43 2.19; Ga 35: -0.09 -1.70 -2.52; Zn 67: -2.24 -2.18 0.30; Ga 18: -2.10 0.71 -2.42; O 106: -3.11 -0.30 -1.26; O 90: -0.76 -0.22 -3.32; O 86: 1.63 2.92 -0.82; O 110: -3.03 -0.84 1.45; Ga 21: -0.18 -1.91 2.91; O 84: 1.73 -2.00 -2.30; O 160: -1.19 -0.41 3.28; Zn 51: 2.18 0.06 3.08; O 143: 3.72 -0.16 -0.64; O 140: -1.25 -3.09 1.85; O 72: -3.28 1.76 1.35; In 5: 3.38 1.89 -0.99", "about_this_form": ["The perfect film here is a lower form of the cell, to which the search for this defect led, though the drawn atoms are the first form's."], "atoms": [{"line": "O 1s of atom 85", "is": "the most changed O within 4 Å", "neighbours_(and_how_many_O_each_metal_has)": "Zn at 1.87 Å (3 O), Zn at 1.96 Å (4 O), Zn at 1.97 Å (5 O), In at 2.26 Å (5 O)", "from_the_defect_Å": 2.96, "in_the_perfect_film": "Zn at 1.85 Å (3 O), Zn at 2.02 Å (4 O), Zn at 2.02 Å (4 O), In at 2.14 Å (5 O)", "moved_from_there_Å": 0.31, "initial-state_shift_in_r²SCAN_eV": 0.55, "of_which_the_change_from_the_perfect_film_eV": 0.63, "shift_with_the_hole_eV": {"r²SCAN": 0.51, "LAK": 0.49, "HSE06": 0.52}}, {"line": "Zn 2p of atom 52", "is": "the most changed metal within 4 Å", "neighbours": "O at 1.86, 1.86 and 1.87 Å; nearest metal Zn at 2.93 Å", "from_the_defect_Å": 2.38, "in_the_perfect_film": "O at 1.88, 1.92, 1.97 and 2.02 Å; nearest metal Zn at 2.64 Å", "moved_from_there_Å": 0.55, "initial-state_shift_in_r²SCAN_eV": 0.65, "of_which_the_change_from_the_perfect_film_eV": 1.09, "shift_with_the_hole_eV": {"r²SCAN": 0.59, "LAK": 0.53, "HSE06": 0.66}}], "other_atoms_within_4_Å": {"columns": "the atom (and its neighbours), its distance from the defect in Å, its initial-state shift in r²SCAN, and the change in that from the perfect film, in eV", "rows": ["Zn 58 (4 O) 2.55 0.70 0.66", "O 120 (GaZn2) 2.92 -0.03 0.27", "O 153 (InGaZn) 2.96 -0.02 0.20", "O 101 (GaZn2) 2.97 0.23 0.44", "Ga 35 (4 O) 3.04 0.22 0.32", "Zn 67 (4 O) 3.14 -0.15 -0.10", "Ga 18 (4 O) 3.28 -0.14 -0.14", "O 106 (InGaZn) 3.37 -0.15 -0.37", "O 90 (Ga2Zn) 3.41 0.15 -0.04", "O 86 (InGaZn) 3.44 0.28 0.33", "O 110 (InGaZn2) 3.47 -0.10 0.00", "Ga 21 (4 O) 3.49 0.07 0.28", "O 84 (InGa2) 3.51 0.85 0.33", "O 160 (Ga2Zn) 3.51 0.24 -0.09", "Zn 51 (4 O) 3.77 -0.22 -0.16", "O 143 (In3, was In2Zn) 3.77 -0.32 0.45", "O 140 (Ga2Zn2, was GaZn2) 3.82 0.21 0.55", "O 72 (In2Zn2) 3.96 -0.25 -0.10", "In 5 (5 O, was 6 O) 4.00 -0.25 -0.06"]}, "initial-state_shifts_in_r²SCAN_of_the_cell's_89_O": {"mean_change_from_the_perfect_film_of_the_13_within_4_Å_eV": 0.2, "greatest_eV": {"here": 0.87, "at_the_same_sites_in_the_perfect_film": 0.7}, "number_over_+0.8_eV": {"here": 2, "at_the_same_sites_in_the_perfect_film": 0}}, "rough_addition_to_the_shifts_beside_the_defect_if_it_were_alone,_with_no_background_or_free_carriers,_as_a_point_charge_in_the_film's_calculated_static_permittivity_eV": 0.45, "mean_seconds_for_one_hole_on_16_vCPUs,_with_the_last_two_starting_from_r²SCAN's_orbitals": {"the start in PBEsol": 254, "r²SCAN": 446, "LAK": 533, "HSE06": 2672}, "run_times": ["r²SCAN ground state, with core levels and field gradients, in VASP, 2 runs (161 to 162 atoms): 584 to 864 s each on 16 vCPUs (AMD EPYC).", "single points with a core hole in r²SCAN, then LAK, then HSE06, in VASP, 2 runs (161 atoms): 3,894 to 3,917 s each on 16 vCPUs (AMD EPYC).", "LAK ground state, with core levels and field gradients, in VASP (161 atoms): 1,030 s on 16 vCPUs (Intel Xeon).", "HSE06 ground state, with core levels and field gradients, in VASP (161 atoms): 3,486 s on 16 vCPUs (AMD EPYC)."]}